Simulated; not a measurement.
{"formula": "TiNi4Ir", "space_group": "C2/m", "property": "electric field gradients and quadrupole couplings", "method": {"name": "r²SCAN", "program": "our DFT code", "known_error": "These runs use our DFT code's usual PAW data, as the ground state did."}, "notes": ["The gradients are for atoms at rest. Vzz is the tensor's principal value of largest size. A coupling is the size of eQVzz/h, for the isotope's tabulated quadrupole moment Q (Stone, IAEA, INDC(NDS)-0833, 2021). A site's number counts its element's sites in the structure's order.", "Spin–orbit coupling is left out, which can move the gradients at and beside Ir. In our tests it moved some heavy elements' by next to nothing, and Bi's in Bi₂Se₃ by over half.", "The gradients are those of the magnetic state, whose order, uneven filling of the orbitals or slight distortion can give a site a gradient or an asymmetry that the structure's symmetry forbids. Where it makes a site's atoms differ, the largest is given. An NQR line leaves out the hyperfine field of that order, which would split it."], "caution": "Some of these results are doubtful; see the notes after them.", "values": {"sites": {"Ti": {"Vzz_1e21_V_per_m2": -1.56, "asymmetry": 0.44, "isotope": "49Ti", "quadrupole_coupling_size_MHz": 9.29, "highest_NQR_line_MHz": 1.95}, "Ni1": {"Vzz_1e21_V_per_m2": -2.3, "asymmetry": 0.53, "isotope": "61Ni", "quadrupole_coupling_size_MHz": 9.03, "highest_NQR_line_MHz": 4.72}, "Ni2": {"Vzz_1e21_V_per_m2": -2.1, "asymmetry": 0.53, "isotope": "61Ni", "quadrupole_coupling_size_MHz": 8.24, "highest_NQR_line_MHz": 4.31}, "Ir": {"Vzz_1e21_V_per_m2": 10.4, "asymmetry": 0.41, "Vzz_axis": "towards a neighbouring Ti", "isotope": "191Ir", "quadrupole_coupling_size_MHz": 205, "highest_NQR_line_MHz": 105}}}, "structure": {"cell": {"a": 4.424, "b": 7.673, "c": 4.397, "beta": 108.63}, "sites": [["Ti", "2a", 0, 0, 0], ["Ni", "4g", 0, 0.3327, 0], ["Ni", "4h", 0, 0.1723, 0.5], ["Ir", "2d", 0, 0.5, 0.5]], "relaxed_in": "r²SCAN", "starting_structure": "a calculated one from the Alexandria database"}, "ground_state": {"method": "r²SCAN", "program": "our DFT code", "energy_above_hull_meV_per_atom": 83, "magnetic_order": "ferromagnetic", "kind_of_order_is_decided_in_this_method": false}, "notes_on_the_results": {"notes": ["By Löwdin's projections in our DFT code, Ir's d orbitals hold 8.05 electrons, and dxy + dx²−y² − (dxz + dyz)/2 − dz² is −0.08, with z along the axis of Vzz. These counts move charge from anions to cations, so they compare only between sites with like neighbours, and to about 0.03 electron. A positive imbalance makes Vzz more positive, but uneven p orbitals, which aren't counted, often outweigh it.", "The gradient at Ir is less sure than the known error says.", "The gradient at Ni1 and Ni2 is less sure than the known error says. In our repeats of gradients over 0.3 × 10²¹ V/m² that passed our other checks, our DFT code's and VASP's sizes differed by over a quarter at 17 of 48 sites of Ni, against 4% of the sites of most other elements.", "At Ti, Ni1 and Ni2, a coarser mesh of k-points may change the gradient by up to a quarter, or by 0.04 × 10²¹ V/m² where it is small.", "The remaining notes are on the crystal's structure and ground state.", "The magnetic order is undecided, since the lowest states are too close to rank with confidence. DFT often gives a metal weak moments that the real one lacks, so this one's may not be real.", "The moments vanish in a run with spin–orbit coupling, so the magnetic order that is given may exist only without it."]}, "run_times": {"this_property": ["Our DFT code, r²SCAN single point with electric field gradients (6 atoms, 5,760 k-points, spin-polarised): 3.9 min on 16 vCPUs (Intel Xeon).", "Our DFT code, r²SCAN single point with electric field gradients on a coarser k-mesh as a check (6 atoms, 2,700 k-points, spin-polarised): 59 s on 16 vCPUs (Intel Xeon).", "Our DFT code, r²SCAN single point (6 atoms, 11×11×11 k-mesh, spin-polarised): 63 s on 16 vCPUs (AMD EPYC).", "Together these used 94 vCPU-minutes."]}}